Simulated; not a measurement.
{"formula": "Co5PdSe8", "space_group": "F-43m", "property": "electric field gradients and quadrupole couplings", "method": {"name": "r²SCAN", "program": "dft", "known_error": "In our tests on 74 crystals, none a known magnet or with a U, 83 quadrupole couplings lay typically 10% from the measured ones, but small ones can be far off, and in four salts with nearly degenerate d orbitals Fe's Mössbauer splittings were mostly 1.6 to 3 times too large."}, "notes": ["The gradients are for atoms at rest. Vzz is the tensor's principal value of largest size. A coupling is the size of eQVzz/h, for the isotope's tabulated quadrupole moment Q (Stone, IAEA, INDC(NDS)-0833, 2021). A site's number counts its element's sites in the structure's order.", "The gradients are those of the magnetic state, whose order, uneven filling of the orbitals or slight distortion can give a site a gradient or an asymmetry that the structure's symmetry forbids. Where it makes a site's atoms differ, the largest is given. An NQR line leaves out the hyperfine field of that order, which would split it.", "The remaining notes are on the crystal's structure and ground state.", "Without a U, r²SCAN can turn an insulating sulfide or selenide with moments into a metal, as r²SCAN did GaV₄S₈ in our tests, though most such metals had no gap in HSE06 either.", "r²SCAN can give a metal moments that are too large, or that the real one lacks, and can choose the wrong order."], "caution": "Some of these results are doubtful; see the notes after them.", "values": {"sites": {"Co1": {"Vzz_1e21_V_per_m2": 0.0}, "Co2": {"Vzz_1e21_V_per_m2": -1.71, "asymmetry": 0.0, "Vzz_axis": "along ⟨111⟩", "isotope": "59Co", "quadrupole_coupling_size_MHz": 17.3, "highest_NQR_line_MHz": 3.71}, "Pd": {"Vzz_1e21_V_per_m2": 0.0}, "Se1": {"Vzz_1e21_V_per_m2": 5.49, "asymmetry": 0.0}, "Se2": {"Vzz_1e21_V_per_m2": 1.55, "asymmetry": 0.0}}}, "structure": {"cell": {"a": 10.01}, "sites": [["Co", "4a", 0, 0, 0], ["Co", "16e", 0.6247, 0.6247, 0.6247], ["Pd", "4c", 0.25, 0.25, 0.25], ["Se", "16e", 0.39, 0.39, 0.39], ["Se", "16e", 0.8641, 0.8641, 0.8641]], "relaxed_in": "r²SCAN", "starting_structure": "a calculated one from the Alexandria database"}, "ground_state": {"method": "r²SCAN", "program": "dft", "energy_above_hull_meV_per_atom": 13, "magnetic_order": "ferromagnetic"}, "notes_on_the_results": {"notes": ["By Löwdin's projections, Co2's d orbitals hold 7.84 electrons, and dxy + dx²−y² − (dxz + dyz)/2 − dz² is −0.02, with z along the axis of Vzz. These counts move charge from anions to cations, so they compare only between sites with like neighbours, and to about 0.03 electron. A positive imbalance makes Vzz more positive, but uneven p orbitals, which aren't counted, often outweigh it.", "At Se1 and Se2, a coarser mesh of k-points may change the gradient by up to a quarter, or by 0.04 × 10²¹ V/m² where it is small."]}, "run_times": {"this_property": ["r²SCAN single point with electric field gradients (14 atoms, 9×9×9 k-mesh, spin-polarised): 48 s on 16 vCPUs (AMD EPYC).", "r²SCAN single point with electric field gradients (14 atoms, 7×7×7 k-mesh, spin-polarised): 1.9 min on 4 vCPUs (AMD EPYC).", "r²SCAN single point (14 atoms, 432 k-points, spin-polarised): 37 s on 16 vCPUs (AMD EPYC).", "Together these used 30 vCPU-minutes."]}}